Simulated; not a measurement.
{"formula": "CaMg30NiO32", "space_group": "P4/mmm", "property": "band gap and magnetic moments under pressure", "method": {"name": "r²SCAN+U (U = 2.4 eV on Ni), from cells of slightly less and more volume with the shape and atoms relaxed, at 0 K", "program": "dft", "known_error": "In our tests of r²SCAN on nine mostly stiff crystals without moments, the gap's dE/d ln V was on average 1.0 eV from the measured one and its dE/dP 7 meV per GPa, though a soft crystal's error per GPa can be many times that, and those tests say nothing of a magnet's slopes."}, "notes": ["The remaining notes are on the crystal's structure and ground state.", "In our tests on oxides of divalent Mn or Ni, the gap in r²SCAN with a U was mostly too narrow, by up to 1.8 eV.", "r²SCAN+U can choose the wrong magnetic order, or give one to a crystal that really has none."], "caution": "Some of these results are doubtful; see the notes after them.", "values": {"gap_slope_with_pressure_meV_per_GPa": 4.2, "gap_slope_with_log_volume_eV": -0.7, "least_direct_gap_slope_with_log_volume_eV": null, "log_moment_slope_with_log_volume": null, "hydrostatic_bulk_modulus_GPa": 165}, "structure": {"cell": {"a": 8.455, "c": 8.451}, "sites": [["Ca", "1a", 0, 0, 0], ["Mg", "1c", 0.5, 0.5, 0], ["Mg", "1d", 0.5, 0.5, 0.5], ["Mg", "2e", 0, 0.5, 0.5], ["Mg", "2f", 0, 0.5, 0], ["Mg", "4j", 0.2529, 0.2529, 0], ["Mg", "4k", 0.2497, 0.2497, 0.5], ["Mg", "8s", 0.2527, 0, 0.2534], ["Mg", "8t", 0.2502, 0.5, 0.2505], ["Ni", "1b", 0, 0, 0.5], ["O", "2g", 0, 0, 0.2615], ["O", "2h", 0.5, 0.5, 0.2506], ["O", "4i", 0, 0.5, 0.2523], ["O", "4l", 0.2625, 0, 0], ["O", "4m", 0.2534, 0, 0.5], ["O", "4n", 0.2522, 0.5, 0], ["O", "4o", 0.2504, 0.5, 0.5], ["O", "8r", 0.2497, 0.2497, 0.2501]], "relaxed_in": "r²SCAN+U (U = 2.4 eV on Ni)", "starting_structure": "a calculated one from the Materials Project"}, "ground_state": {"method": "r²SCAN+U", "program": "dft", "energy_above_hull_meV_per_atom": 17, "band_gap_eV": 4.01, "magnetic_order": "ferromagnetic", "kind_of_order_is_decided_in_this_method": false}, "notes_on_the_results": {"notes": ["With 2% less and more volume (steps of 0.02 in ln V), and the shape and atoms relaxed, in the same magnetic order, the pressure changes by +3.44 and −3.17 GPa, which is a bulk modulus of 165 GPa. Each 1% of volume changes a by 0.33% and c by 0.33%.", "The r²SCAN+U gap changes by +12 meV when squeezed and by −16 meV when stretched, so dE/d ln V is −0.70 eV and dE/dP is 4.2 meV per GPa.", "The least direct gap is given no slope, since the cell folds the bands of a smaller one.", "The moments are too weak for a slope, at 0.033 μB per atom. From the squeezed cell to the stretched one, the integral of the spin density's size is 0.033, 0.033 and 0.033 μB per atom.", "A slope of under 1 eV in the volume is within the method's error, so even its sign is unsure.", "The remaining notes are on the crystal's structure and ground state.", "The magnetic order is undecided, since the lowest states are too close to rank with confidence. The spins lie 8.5 Å or more apart and hardly couple, so they would be paramagnetic at all but the lowest temperatures.", "The gap depends on the order: in r²SCAN+U and on the same k-points, another state, with opposed spins and no net moment, has a gap that is 0.18 eV wider."]}, "run_times": {"this_property": ["r²SCAN+U relaxation in a fixed cell, 5 runs (64 atoms, 5×5×5 k-mesh, spin-polarised): from 66 s (2 steps) to 1.7 min (4 steps) on 16 vCPUs (Intel Xeon), summing to 6.6 min.", "r²SCAN+U single point with band energies, 3 runs (64 atoms, 5×5×5 k-mesh, spin-polarised): from 64 s to 85 s (both of those: bands at 26 k-points) on 16 vCPUs (Intel Xeon), summing to 3.9 min.", "Together these used 2.8 vCPU-hours."]}}